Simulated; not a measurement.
{"formula": "Fe5RuIr6", "space_group": "Immm", "property": "magnetic ground state among collinear orders", "method": {"name": "r²SCAN", "program": "dft", "known_error": "On metals of V to Ni other than oxides and halides in our tests, it told rightly whether a magnet has a net moment or is an antiferromagnet in 82 of 96, made strong magnets' net moments 14% too large on average, and gave moments to 13 of 22 that have no magnetic order. Its competing phases and elements may have used any of our builds. Put on one zero, their energies agreed within 0.13 meV per atom in nine of ten, but about one magnetic run in fifty ended in another state."}, "notes": ["The moments are spins alone, and a site's is that within a sphere whose radius is about 0.4 of its atom's shortest bond.", "A label such as Fe1 counts that element's sites, in the structure's order.", "The values with spin–orbit coupling rest on a further run, with no atom moved and the spins started along c. All the others leave it out.", "The polarisation is averaged over about 0.1 eV.", "Moments that are too large can reverse the polarisation's sign, as they do in iron.", "r²SCAN puts the magnetic metals Cr, Fe and Co too low in energy beside many of their compounds, so one that has been made can seem unstable, most of all where that element is among its competing phases.", "In our tests r²SCAN made most magnetic metals' net moments too large, a few by over half. A weak moment can be several times too large, and even a large one may not be real.", "The magnetic orders were compared without spin–orbit coupling, which is strong on Ru, and can change which is lowest."], "caution": "Some of these results are doubtful; see the notes after them.", "structure": {"cell": {"a": 3.882, "b": 7.109, "c": 11.67}, "sites": [["Fe", "2a", 0, 0, 0], ["Fe", "4i", 0, 0, 0.3401], ["Fe", "4j", 0.5, 0, 0.1694], ["Ru", "2d", 0.5, 0, 0.5], ["Ir", "4h", 0, 0.2568, 0.5], ["Ir", "8l", 0, 0.2464, 0.1672]], "relaxed_in": "r²SCAN", "starting_structure": "a calculated one from the Alexandria database"}, "values": {"magnetic_order": "ferrimagnetic", "kind_of_order_is_decided_in_this_method": false, "net_moment_μB_per_formula_unit": 1.7, "magnetisation_T": 0.12, "site_moments_μB": {"Fe1": 3.11, "Fe2": 3.1, "Fe3": -3.2, "Ru": -0.95}, "spin_polarisation_at_fermi_level_percent": 4, "with_spin_orbit": {"sizes_of_spin_moments_μB": {"Fe": 3.12, "Ru": 0.89}, "net_spin_moment_μB_per_formula_unit": 1.8}, "without_it_on_the_same_k_points": {"sizes_of_spin_moments_μB": {"Fe": {"from": 3.1, "to": 3.2}, "Ru": 0.95}, "net_spin_moment_μB_per_formula_unit": 1.63}, "list_of_orders": [{"order": "spins opposed in half of the Fe2–Fe3 pairs at 2.78 Å, half of the Fe1–Fe3 pairs at 2.83 Å, none of the Fe2–Fe3 pairs at 3.57 Å and all of the Fe1–Fe2 pairs at 4.05 Å", "energy_meV_per_magnetic_atom": -172}, {"order": "the ground state's order (spins opposed in all of the Fe2–Fe3 pairs at 2.78 Å, all of the Fe1–Fe3 pairs at 2.83 Å, all of the Fe2–Fe3 pairs at 3.57 Å and none of the Fe1–Fe2 pairs at 4.05 Å)", "energy_meV_per_magnetic_atom": -164}, {"order": "spins opposed in none of the Fe2–Fe3 pairs at 2.78 Å, none of the Fe1–Fe3 pairs at 2.83 Å, all of the Fe2–Fe3 pairs at 3.57 Å and none of the Fe1–Fe2 pairs at 4.05 Å", "energy_meV_per_magnetic_atom": -113}, {"order": "parallel spins", "energy_meV_per_magnetic_atom": 0}]}, "ground_state": {"method": "r²SCAN", "program": "dft", "energy_above_hull_meV_per_atom": 57}, "notes_on_the_results": {"notes": ["By their coarse meshes of k-points, the list's energies can be several meV off.", "The magnetic order is undecided, since the lowest states are too close to rank with confidence. One of them has opposed spins and no net moment, and the values are for another. Spins are opposed in all of the Fe1–Fe3 pairs at 2.77 Å and in all of the Fe2–Fe3 pairs at 2.78 Å.", "This is the lowest state found from 28 collinear starts. The list's distances and energies, per Fe, are from rougher runs with fewer k-points, on the structure relaxed from parallel spins. With the two compared states relaxed and with the full k-points, this state lies 178 meV per Fe below parallel spins. The order that is lowest in the list ends 0.2 meV per Fe above this one. The list leaves out further states, from −109 up."]}}